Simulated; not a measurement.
{"formula": "CaBiCr2O8", "space_group": "I-4m2", "property": "magnetic ground state among collinear orders", "method": {"name": "r²SCAN", "program": "dft", "known_error": "On oxides and halides that come out as metals without a U in our tests, it told rightly whether a magnet has a net moment or is an antiferromagnet in 25 of 44, and gave moments to 32 of 38 that have no magnetic order. Its competing phases and elements may have used any of our builds. Put on one zero, their energies agreed within 0.13 meV per atom in nine of ten, but about one magnetic run in fifty ended in another state."}, "notes": ["The moments are spins alone, and a site's is that within a sphere whose radius is about 0.4 of its atom's shortest bond.", "A label such as Cr1 counts that element's sites, in the structure's order.", "The values with spin–orbit coupling rest on a further run, with no atom moved and the spins started along c. All the others leave it out.", "The polarisation is averaged over about 0.1 eV.", "Without a U, r²SCAN can turn an insulating oxide or halide with moments into a metal.", "r²SCAN can give a metal moments that are too large, or that the real one lacks, and can choose the wrong order."], "caution": "Some of these results are doubtful; see the notes after them.", "values": {"magnetic_order": "ferromagnetic", "kind_of_order_is_decided_in_this_method": true, "net_moment_μB_per_formula_unit": 1.0, "magnetisation_T": 0.07, "site_moments_μB": {"Cr1": 0.44, "Cr2": 0.42}, "spin_polarisation_at_fermi_level_percent": 100, "whole_band_gap_of_the_insulating_spin_eV": 2.94, "with_spin_orbit": {"sizes_of_spin_moments_μB": {"Cr": 0.42}, "net_spin_moment_μB_per_formula_unit": 0.97}, "without_it_on_the_same_k_points": {"sizes_of_spin_moments_μB": {"Cr": 0.43}, "net_spin_moment_μB_per_formula_unit": 1.0}, "list_of_orders": [{"order": "parallel spins", "energy_meV_per_magnetic_atom": 0}, {"order": "spins opposed in 1/4 of the Cr1–Cr2 pairs at 3.95 Å, half of the Cr1–Cr1 pairs at 6.02 Å and half of the Cr2–Cr2 pairs at 6.02 Å", "energy_meV_per_magnetic_atom": 11.1}, {"order": "spins opposed in half of the Cr1–Cr2 pairs at 3.95 Å, half of the Cr1–Cr1 pairs at 6.02 Å and half of the Cr2–Cr2 pairs at 6.02 Å", "energy_meV_per_magnetic_atom": 19.3}, {"order": "spins opposed in all of the Cr1–Cr2 pairs at 3.95 Å, none of the Cr1–Cr1 pairs at 6.02 Å and none of the Cr2–Cr2 pairs at 6.02 Å", "energy_meV_per_magnetic_atom": 34}]}, "structure": {"cell": {"a": 7.247, "c": 6.328}, "sites": [["Ca", "2a", 0, 0, 0], ["Bi", "2c", 0, 0.5, 0.25], ["Cr", "2b", 0, 0, 0.5], ["Cr", "2d", 0, 0.5, 0.75], ["O", "8i", 0.1806, 0, 0.6634], ["O", "8i", 0.321, 0, 0.0848]], "relaxed_in": "r²SCAN", "starting_structure": "a calculated one from the Alexandria database"}, "ground_state": {"method": "r²SCAN", "program": "dft", "energy_above_hull_meV_per_atom": 40}, "notes_on_the_results": {"notes": ["By their coarse meshes of k-points, the list's energies can be several meV off.", "This is the lowest state found from 14 collinear starts. The list's distances and energies, per Cr, are from rougher runs with fewer k-points, on the structure relaxed from parallel spins. With the two compared states relaxed and with the full k-points, the best other state of short period (spins opposed in half of the Cr1–Cr2 pairs at 3.95 Å, half of Cr1–Cr1 at 6.02 Å and half of Cr2–Cr2 at 6.02 Å) lies 17.2 meV per Cr higher. An order that turns over less often, as with two layers up and two down, or unevenly, as with one spin in four, lies closer to parallel spins, at +10.7 meV per Cr with the full k-points, but isn't counted as the best other state. The list leaves out further states, from +23 up.", "The Cr ions lie on a symmetry axis and, by a rough count from the net moment, may have their d level partly filled, and no run started from a Jahn–Teller distortion that alternates from ion to ion. So r²SCAN could have missed a gap that needs such a distortion, or an order of the orbitals or charges.", "It is a half-metal, with its gap in the minority spin."]}}